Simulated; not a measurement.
{"formula": "CaCdUF8", "space_group": "I-4m2", "property": "refractive index and optical absorption", "method": {"name": "r²SCAN+U by independent particles, moved to HSE06's gap, without excitons, local fields, phonons or spin–orbit coupling", "program": "dft", "known_error": "We have no test on magnets, and in our tests on 54 other crystals with direct gaps over 1.2 eV, it missed the refractive index measured below the gap by 3% on average."}, "notes": ["In a magnet one shift for all transitions is crude, and those within an ion's own shell, which colour many such crystals, are missing. With uranium, spin–orbit coupling could lower the edge by anything from almost nothing to about 1.2 eV, and no value from this spectrum is corrected for that. If p, d or f levels of uranium form a band edge, spin–orbit coupling mixes them, which can brighten a weak or forbidden transition, though not one that parity forbids, and can shrink the spread between polarisations. r²SCAN+U misplaces the f levels of uranium, so the transitions from or to them are unreliable.", "Spin–orbit coupling, which is left out, splits a partly filled f shell, and may change the gap and this spectrum markedly.", "The onsets share the error of HSE06's gap. We have no test on such magnets, and in our tests on four magnetic dioxides of actinides HSE06 missed the measured gap by 0.3 eV on average.", "Coordinates of k are in the reciprocal axes of the conventional cell.", "The remaining notes are on the crystal's structure and ground state.", "The ground state's moments on uranium are the spins alone, without the orbital moments that spin–orbit coupling brings. The real moments on uranium, and their order, may be quite different, or they may vanish.", "In our tests on UO₂, CeO₂ and CeF₃, the gap in r²SCAN+U was about 1 to 3 eV too narrow (against the measured gaps in Chen and Kaltsoyannis, J. Phys. Chem. C 126, 11426, 2022; Lukens et al., Chemical Science, 2023; and Itoh et al., Journal of Luminescence, 2009).", "r²SCAN+U can choose the wrong magnetic order, or give one to a crystal that really has none."], "caution": "Some of these results are doubtful; see the notes after them.", "values": {"refractive_index_at_long_wavelengths": 1.53, "electronic_permittivity": 2.35, "refractive_index_at_589_nm": 1.54, "refractive_index_at_589_nm_by_polarisation": {"across c": 1.55, "along c": 1.53}, "birefringence_at_long_wavelengths": 0.02, "birefringence_at_589_nm": 0.022, "abbe_number": 69, "onset_of_direct_absorption_at_1_per_μm_eV": 5.23, "onset_above_band_gap_eV": 1.79, "onset_of_direct_absorption_at_10_per_μm_eV": 6.96, "direct_absorption_at_589_nm_per_μm": 0, "efficiency_of_an_ideal_solar_cell_0.5_μm_thick_by_direct_absorption_percent": 0.1}, "structure": {"cell": {"a": 5.463, "c": 10.994}, "sites": [["Ca", "2a", 0, 0, 0], ["Cd", "2c", 0, 0.5, 0.25], ["U", "2d", 0, 0.5, 0.75], ["F", "16j", 0.2347, 0.2425, 0.8663]], "relaxed_in": "r²SCAN+U (U = 1 eV on uranium)", "starting_structure": "a calculated one, made by putting other elements into a structure from the Materials Project or the Crystallography Open Database and relaxing it with the learned potential PET-OMat"}, "ground_state": {"method": "r²SCAN+U", "program": "dft", "energy_above_hull_meV_per_atom": 79, "magnetic_order": "ferromagnetic", "kind_of_order_is_decided_in_this_method": false}, "notes_on_the_results": {"notes": ["Every transition is moved up by 1.57 eV, which makes the least direct gap 3.47 eV, as in HSE06. The band gap in HSE06 is 3.43 eV, and without phonons nothing is absorbed between the two.", "The transition across r²SCAN+U's least direct gap, at the zone-boundary point k = (0.5, 0, 0.5), is forbidden or nearly so: its Kane energy 2|p|²/m is under 0.01 eV. No transition at that point up to 3.0 eV higher has a mean Kane energy of 1 eV.", "Direct absorption that is under 1 per μm, but can still matter in a thick piece, begins at the least direct gap of 3.47 eV.", "Some polarisation reaches 1 per μm at 5.04 eV, but from 6.39 to 6.61 eV none does, and only at 6.88 eV do they all. By axis, it is first reached at 5.04 eV across c and 6.88 eV along c. In between, the strongest absorption falls back to 0.00 per μm, at 6.46 eV.", "Up to 10 eV, the mean ε₂, smoothed by 0.1 eV, has peaks of 0.76 at 7.1 eV and 1.4 at 9.1 eV.", "A weaker band lies below the main absorption, and the onset at 1 per μm may be either's.", "The remaining notes are on the crystal's structure and ground state.", "The magnetic order is undecided, since the lowest states are too close to rank with confidence."]}, "run_times": {"this_property": ["HSE06 single point with band energies, 2 runs (11 atoms, 75 k-points, bands at 5 k-points, spin-polarised): 80 to 86 s each on 16 vCPUs (AMD EPYC).", "PBEsol+U single point, 2 runs (11 atoms, 16 k-points, spin-polarised): 9 to 11 s each on 4 vCPUs (Intel Xeon).", "PBEsol+U search for the lowest filling of the orbitals (11 atoms, 16 k-points, spin-polarised, light settings): 23 s on 4 vCPUs (Intel Xeon).", "r²SCAN+U single point with independent-particle optics, 2 runs (11 atoms, 256 k-points, spin-polarised): 1.8 min (1 k-point for the optics, 34 empty bands) and 9.7 min (52 empty bands, k·p interpolation between the k-points) on 4 vCPUs (Intel Xeon).", "Together these used 93 vCPU-minutes."]}}